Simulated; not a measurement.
{"formula": "Cs2La4Cu4S9", "space_group": "C2/m", "property": "effective masses", "method": {"name": "r²SCAN+rVV10 without spin–orbit coupling or phonons, as the bare bands' conductivity masses, averaged over each edge's carriers at 300 K", "program": "The DFT code and BoltzTraP2 26.3.1"}, "notes": ["A carrier's mass is the harmonic mean over directions.", "The distance to the next band is the least at one k-point, among the states within 0.1 eV of the edge.", "Values are capped at 50 mₑ. A heavier mass is only rough, and the interpolation's noise can make it far too light.", "Coordinates of k are in the reciprocal axes of the conventional cell.", "The remaining notes are on the crystal's structure and ground state.", "r²SCAN+rVV10 puts Cu's and Ag's filled d levels too high, so such a compound's gap is typically 0.6 to 1.1 eV too narrow, and can close."], "caution": "Some of these results are doubtful; see the notes after them.", "values": {"electron_mass_mₑ": 0.9, "electron_masses_by_direction_mₑ": {"along b": 0.42, "along a": 1.1, "normal to the ab plane": "over 50"}, "electron_density_of_states_mass_mₑ": 1.4, "effective_density_of_conduction_states_at_300_K_per_cm3": 4.2e+19, "conduction_bottom_at": "zone-boundary point k = (1, 0, −0.5)", "distance_to_the_next_conduction_band_eV": 1.06, "hole_mass_mₑ": 1.7, "hole_masses_by_direction_mₑ": {"along a": 0.95, "along b": 1.5, "normal to the ab plane": "over 50"}, "hole_density_of_states_mass_mₑ": 2.1, "effective_density_of_valence_states_at_300_K_per_cm3": 7.5e+19, "valence_top_at": "Γ", "distance_to_the_next_valence_band_eV": 0.07}, "structure": {"cell": {"a": 14.321, "b": 4.096, "c": 16.899, "beta": 107.01}, "sites": [["Cs", "4i", 0.0297, 0, 0.7617], ["La", "4i", 0.2279, 0, 0.6018], ["La", "4i", 0.3475, 0, 0.9478], ["Cu", "4i", 0.2277, 0, 0.2082], ["Cu", "4i", 0.4287, 0, 0.5359], ["S", "2a", 0, 0, 0], ["S", "4i", 0.1385, 0, 0.4282], ["S", "4i", 0.2961, 0, 0.1], ["S", "4i", 0.3345, 0, 0.7758], ["S", "4i", 0.4048, 0, 0.3887]], "relaxed_in": "r²SCAN+rVV10", "starting_structure": "a calculated one from the Open Quantum Materials Database"}, "ground_state": {"method": "r²SCAN+rVV10", "program": "dft", "energy_above_hull_meV_per_atom": 32, "magnetic_order": "none"}, "notes_on_the_results": {"notes": ["Electrons, whose edge lies at the zone-boundary point k = (1, 0, −0.5): 0.42 mₑ along b, 1.06 along a and 1900 normal to the ab plane, with a harmonic mean of 0.90. Their density-of-states mass, with all bands and valleys, is 1.41 mₑ. At the edge's own wavevector, the next band lies 1.13 eV higher. Among the states within 0.1 eV of the edge, that vertical distance falls to about 1.06 eV.", "Holes, whose edge lies at Γ: 0.95 mₑ along a, 1.54 along b and 51 normal to the ab plane, with a harmonic mean of 1.75. Their density-of-states mass, with all bands and valleys, is 2.08 mₑ. At the edge's own wavevector, the next band lies 0.14 eV lower. Among the states within 0.1 eV of the edge, that vertical distance falls to about 0.07 eV.", "The gap of these bands, 0.73 eV, is well under HSE06's with spin–orbit coupling, 1.37, so their edges may be other states than the real ones, or have other shapes."], "on_the_method": {"known_error": "These bands' gap is far from HSE06's, which our tests don't cover, and a light band's mass can then be off by a factor of two or more."}}, "run_times": {"this_property": ["r²SCAN+rVV10 single point with band energies, 5 runs (19 atoms, 64 k-points): from 14 s (bands at 39 k-points) to 2.6 min (bands at 320 k-points) on 16 vCPUs (Intel Xeon), summing to 6.1 min.", "BoltzTraP2, band interpolation and Boltzmann transport (19 atoms, 7 bands, 497 irreducible k-points): 5 s on 4 vCPUs (Intel Xeon).", "Together these used 98 vCPU-minutes."]}}